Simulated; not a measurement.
{"formula": "Y4RuRh", "space_group": "I4_1/amd", "property": "orbital make-up of the electronic states", "method": {"name": "r²SCAN, with Löwdin's projections of the states", "program": "our DFT code", "known_error": "In our tests on 61 crystals, our DFT code and VASP agreed within 0.05 eV on a centre and 1 point on a share nine times in ten, but another choice of orbitals often changes a share by 10 to 60% of itself, and typically moves a centre by 0.1 eV, or by 0.3 for an early metal's d and 0.7 for a metal's p."}, "notes": ["Our DFT code projects the states on free atoms' orbitals, made orthogonal by Löwdin's method, and our own script averages over energy, so counts and shares are approximate.", "A shell's centre is the mean energy of the middle 80% of its filled states, over all its element's atoms, and its marks are the means around their 10% and 90% points. Its count includes its share of the bonds, so a formally empty shell has one too.", "Energies are from the Fermi level, and states are counted down to −12 eV, or −17 for Y 4d. A shell may have gaps between its marks, so its centre is a mean and needn't be a level. Weight in a distant band can pull a mark far out, and the centre too.", "Densities of states are of both spins, and are converged to about 5%, except beside narrow peaks and in dips. Those at the Fermi level are averaged over about 0.1 eV, so beside a steep edge they take in its tail.", "The rest of the states lies in shells that aren't named, such as most elements' outer s, or in no orbital, as between the atoms. Most metals' empty p shells aren't projected on, so their neighbours' counts and shares take in part of that weight.", "The d shell of Y is wide enough to take in part of the neighbours' states, so its weight in the filled states and at the Fermi level can be too high."], "structure": {"origin_choice": 2, "cell": {"a": 6.767, "c": 13.531}, "sites": [["Y", "16f", 0.247, 0, 0], ["Ru", "4a", 0, 0.75, 0.125], ["Rh", "4b", 0, 0.25, 0.375]], "relaxed_in": "r²SCAN", "starting_structure": "a calculated one from the Alexandria database"}, "values": {"filled_shells": {"Y 4d": {"electrons_per_atom": 1.9, "centre_eV": -1.92, "lower_mark_eV": -3.0, "upper_mark_eV": -0.5}, "Ru 4d": {"electrons_per_atom": 7.6, "centre_eV": -1.96, "lower_mark_eV": -2.5, "upper_mark_eV": -1.4}, "Rh 4d": {"electrons_per_atom": 8.5, "centre_eV": -2.71, "lower_mark_eV": -3.1, "upper_mark_eV": -2.1}}, "states_at_the_fermi_level_per_eV_per_atom": 0.59, "mean_states_per_eV_per_atom_in_ranges_from_the_fermi_level": {"−1.5 to 0 eV": 0.54, "−0.3 to 0 eV": 0.39, "0 to 0.3 eV": 0.96, "0 to 1.5 eV": 0.95}, "shares_at_the_fermi_level_percent": {"Y 4d": 71, "Ru 4d": 6, "Rh 4d": 3, "the rest": 20}, "states_at_the_fermi_level_per_eV_per_atom_of_its_element": {"Y 4d": 0.64, "Ru 4d": 0.2, "Rh 4d": 0.095}}, "ground_state": {"method": "r²SCAN", "program": "our DFT code", "energy_above_hull_meV_per_atom": 93, "magnetic_order": "none"}, "notes_on_the_results": {"notes": ["Within 1.5 eV of the Fermi level the density of states, per eV and atom and averaged over about 0.1 eV, is highest (1.12) at +1.10 eV. Within 1.5 eV of the Fermi level it is lowest (0.23) at −1.45 eV."]}, "run_times": {"this_property": ["Our DFT code, r²SCAN single point with density of states (12 atoms, 6×6×6 k-mesh, 11×11×11 k-mesh for the density of states): 32 s on 16 vCPUs (Intel Xeon)."]}}